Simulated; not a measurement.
{"formula": "Ba4OF6", "space_group": "P4_2/nmc", "property": "Bader charges", "method": {"name": "r²SCAN, with Bader's analysis of the density", "program": "our DFT code", "known_error": "In our tests on over 100 crystals, our DFT code's and VASP's mean charges of an element differed by 0.01 e in the median, and by about 0.3 e at most, in perchlorates, where our DFT code's match a calculation with all the electrons."}, "notes": ["A Bader charge is not an oxidation state: in a salt it's usually smaller, and in an alloy it also counts how the atoms share the space.", "Our own script averages the atoms' charges, and gives any maximum of the density on a bond between two like atoms of a non-metal or metalloid to those atoms.", "The remaining notes are on the crystal's structure and ground state.", "The gap of a halide in r²SCAN is typically 25 to 35% too narrow, by our tests."], "caution": "The crystal's structure or ground state is in some doubt; see the notes after the results.", "values": {"mean_charges_e": {"Ba": 1.66, "O": -1.47, "F": -0.86}, "mean_basin_volumes_Å3": {"Ba": 25.7, "O": 21.8, "F": 17.4}}, "structure": {"origin_choice": 2, "cell": {"a": 8.701, "c": 6.255}, "sites": [["Ba", "8g", 0.25, 0.0037, 0.0441], ["O", "2a", 0.75, 0.25, 0.75], ["F", "4d", 0.25, 0.25, 0.2851], ["F", "8f", 0.5276, 0.4724, 0.25]], "relaxed_in": "r²SCAN", "starting_structure": "a calculated one from the Materials Project"}, "ground_state": {"method": "r²SCAN", "program": "our DFT code", "energy_above_hull_meV_per_atom": 25, "magnetic_order": "none"}, "notes_on_the_results": {"notes": ["The basins leave out 3% of the cell, where the density is under 0.001 electrons per bohr³.", "The remaining notes are on the crystal's structure and ground state.", "Learned potentials relaxed some other structures of this formula and put them higher, and DFT didn't calculate them, so one may still be lower."]}, "run_times": {"this_property": ["Our DFT code, r²SCAN single point with Bader charges (22 atoms, 72 k-points): 18 s on 4 vCPUs (AMD EPYC)."]}}